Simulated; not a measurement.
{"formula": "RuSbO4", "space_group": "I4_1md", "property": "lattice thermal conductivity", "of": {"temperature_K": 600}, "method": {"name": "the phonons' Boltzmann equation with three-phonon, four-phonon and isotope scattering but none by spins, and wave-like tunnelling between branches, on forces from r²SCAN", "program": "The DFT code, phono3py 4.13 and FourPhonon 1.3, with our own scripts for the force constants", "known_error": "In our test of r²SCAN near 300 K on 44 crystals that are bonded in three dimensions, it lay typically 13% above single crystals' measured values and 50% above polycrystals', and one in ten was off by a factor of 2. None of those was a metal or a magnet, or held hydrogen."}, "notes": ["The conductivity is a mean over directions, for the perfect lattice as it is at 0 K, whether or not that survives to this temperature.", "The force constants were fitted to the forces in 118 randomly displaced supercells, with Born charges found by perturbation theory with PBEsol+U, on the crystal as relaxed in that, with a U of 3.5 eV on Ru.", "The forces are those of the antiferromagnetic state that was calculated, at 0 K. Heat that the spins carry is left out, and so is their scattering of phonons. That scattering would lower the lattice's part, above all where the spins are disordered. In our test at 300 K, MnF₂, MnO and MnTe, and NiO and Fe₂O₃ with a U, came out at 0.7 to 1.4 times their measured conductivities, but Cr₂O₃ at 3.4 times.", "The strongest bonds set the cubic forces' share, which says little of a loosely held atom.", "The carriers' medians are weighted by the heat that each mode carries, and that of the free path needn't be the product of the other two. These medians follow whichever modes still carry the heat, so more scattering can raise them.", "Branches are counted from the lowest at each wavevector.", "The phonons' mesh has 686 wavevectors, and a listed mode's share of the heat is that of all its equivalent wavevectors together. The modes nearest Γ also stand for the longer waves that the mesh misses, so their shares, and those of the lowest frequencies, depend on the mesh.", "Tunnelling between branches is in the conductivity, and is left out of the shares of the heat and of the medians.", "The crystal is taken as perfectly ordered, and any mixing of its elements on one kind of site, as in a solid solution, would usually lower the conductivity, and greatly if their masses differ widely.", "An element's sites are numbered in the order in which the structure lists them.", "The heat capacity and the diffusivity too are the vibrations' alone.", "Wavevectors q are in the reciprocal axes of the conventional cell.", "The values leave out spin–orbit coupling.", "The remaining notes are on the crystal's structure and ground state.", "The magnetic orders were compared without spin–orbit coupling, which is strong on Ru, and can change which is lowest.", "r²SCAN can choose the wrong magnetic order, or give one to a crystal that really has none."], "caution": "The crystal's structure or ground state is in some doubt; see the notes after the results.", "structure": {"cell": {"a": 6.551, "c": 6.303}, "sites": [["Ru", "4a", 0, 0, 0], ["Sb", "4a", 0, 0, 0.4913], ["O", "8b", 0, 0.1923, 0.7377], ["O", "8b", 0, 0.1953, 0.248]], "relaxed_in": "r²SCAN", "starting_structure": "a calculated one from the Alexandria database"}, "values": {"conductivity_W_per_m_K": 18, "conductivity_by_axis_W_per_m_K": {"a": 16, "b": 16, "c": 23}, "isotopically_pure_conductivity_W_per_m_K": 18, "conductivity_in_100_nm_grains_W_per_m_K": 11, "conductivity_by_axis_within_one_100_nm_grain_W_per_m_K": {"a": 10, "b": 10, "c": 14}, "frequency_below_which_heat_is_carried_in_100_nm_grains_cm-1": {"50%": 120, "90%": 259}, "percent_of_heat_by_the_lowest_three_branches_in_100_nm_grains": 66, "lattice_thermal_diffusivity_mm2_per_s": 5.3, "isochoric_heat_capacity_MJ_per_m3_K": 3.36, "heat_carriers": {"median_free_path_nm": 45, "median_speed_km_per_s": 3.8, "median_lifetime_ps": 10, "percent_of_heat_capacity_that_carries_half_the_heat": 1.4}, "frequency_below_which_heat_is_carried_cm-1": {"50%": 97, "90%": 221}, "percent_of_heat_by_frequency_cm-1": {"0 to 50": 13, "50 to 100": 39, "100 to 150": 24, "150 to 200": 11, "200 to 250": 6, "250 to 300": 4, "over 300": 3}, "percent_of_heat_by_branch": {"1": 31, "2": 24, "3": 22, "4": 4, "5": 2, "6": 3, "7 to 36": 14}, "modes_that_carry_the_most_heat": [{"branch": 3, "at": "q = (1/7, 0, 1/7)", "equivalent_wavevectors": 8, "frequency_cm-1": 80, "speed_km_per_s": 7.5, "lifetime_ps": 19, "percent_of_heat": 3.5}, {"branch": 2, "at": "q = (1/7, 0, 0)", "equivalent_wavevectors": 4, "frequency_cm-1": 28, "speed_km_per_s": 3.8, "lifetime_ps": 110, "percent_of_heat": 3.0}, {"branch": 3, "at": "q = (0, 0, 1/7)", "equivalent_wavevectors": 2, "frequency_cm-1": 63, "speed_km_per_s": 8.3, "lifetime_ps": 45, "percent_of_heat": 3.0}, {"branch": 3, "at": "q = (1/7, 1/7, 1/7)", "equivalent_wavevectors": 8, "frequency_cm-1": 89, "speed_km_per_s": 7.1, "lifetime_ps": 17, "percent_of_heat": 2.5}, {"branch": 1, "at": "q = (1/7, 0, 1/7)", "equivalent_wavevectors": 8, "frequency_cm-1": 33, "speed_km_per_s": 3.6, "lifetime_ps": 56, "percent_of_heat": 2.4}, {"branch": 2, "at": "q = (1/7, 0, 1/7)", "equivalent_wavevectors": 8, "frequency_cm-1": 50, "speed_km_per_s": 4.7, "lifetime_ps": 27, "percent_of_heat": 2.0}, {"branch": 3, "at": "q = (1/7, 0, 0)", "equivalent_wavevectors": 4, "frequency_cm-1": 59, "speed_km_per_s": 7.9, "lifetime_ps": 17, "percent_of_heat": 1.9}, {"branch": 1, "at": "q = (1/7, 1/7, 1/7)", "equivalent_wavevectors": 8, "frequency_cm-1": 50, "speed_km_per_s": 3.9, "lifetime_ps": 40, "percent_of_heat": 1.7}], "heat_capacity_weighted_anharmonic_linewidth_percent_of_frequency": 1.5, "cubic_forces_at_classical_thermal_displacements_percent_of_harmonic": 18, "four_phonon_percent_of_heat_carrying_phonons_scattering": 6, "tunnelling_percent_of_conductivity": 4}, "ground_state": {"method": "r²SCAN", "program": "dft", "energy_above_hull_meV_per_atom": 0, "magnetic_order": "antiferromagnetic"}, "notes_on_the_results": {"notes": ["The conductivity would be 7% higher without four-phonon scattering, and 1% higher in the relaxation-time approximation.", "Our own correction for the longest sound waves, which phono3py's mesh samples poorly, gives 11% of the conductivity.", "The grains' walls are taken to scatter every phonon. The conductivity in grains includes 0.64 W/(m K) of tunnelling, which was calculated again with the walls' scattering added to the modes' widths. The values by axis within one grain include tunnelling.", "Tunnelling isn't calculated again for the mean values without four-phonon scattering and with one isotope of each element, but is held at 0.65 W/(m K).", "By the fitted force constants, the lowest optical mode at Γ is 119 cm⁻¹, moving the atoms mostly perpendicular to c, with 100% of its kinetic energy on O (59% on O1 and 41% on O2); and the lowest mode of the waves that double the cell, at the zone-boundary point q = (0, 0, 1), is 95 cm⁻¹, moving the atoms mostly perpendicular to c, with 60% of its kinetic energy on Sb, 28% on Ru and 12% on O. A mode can be low because its atoms are heavy, so these shares needn't show which atom is held most loosely.", "A separate calculation of its harmonic spectrum, by frozen waves, found no imaginary mode at its own wavevectors.", "The remaining notes are on the crystal's structure and ground state.", "Without a U, the gap in r²SCAN of a compound with moments on an open d shell can be several times too narrow."]}, "run_times": {"this_property": ["Drawing of randomly displaced supercells: 2 s on 4 vCPUs (AMD EPYC).", "r²SCAN single point, 122 runs (spin-polarised): from 21 s (48 atoms, 3×3×3 k-mesh) to 2.9 min (60 atoms, 96 k-points) on 16 vCPUs, summing to 1.8 h.", "PBEsol+U single point, 5 runs (12 atoms, spin-polarised): from 7 s (4×4×4 k-mesh) to 22 s (256 k-points) on 4 vCPUs (AMD EPYC), summing to 55 s.", "PBEsol+U search for the lowest filling of the orbitals, 2 runs (12 atoms, 3×3×3 k-mesh, spin-polarised, light settings): 8 to 25 s each on 4 vCPUs (AMD EPYC).", "PBEsol+U relaxation (12 atoms, 5×5×5 k-mesh, spin-polarised, 6 steps): 10 s on 16 vCPUs (AMD EPYC).", "PBEsol+U single point with band energies (12 atoms, 256 k-points, bands at 136 k-points, spin-polarised): 13 s on 16 vCPUs (AMD EPYC).", "PBEsol+U single point with band energies (12 atoms, 256 k-points, bands at 31 k-points, spin-polarised): 29 s on 4 vCPUs (AMD EPYC).", "PBEsol+U DFPT permittivity and Born charges with their ground state (12 atoms, 192 k-points, further k-points of its own for the field's response, spin-polarised): 38 s on 16 vCPUs (AMD EPYC).", "phono3py and FourPhonon, phonon Boltzmann transport with three-phonon scattering and randomly sampled four-phonon processes, after a fit of force constants to given forces (12 atoms, 686 three-phonon q-points): 2.9 min on 16 vCPUs (AMD EPYC).", "Together these used 30 vCPU-hours."]}}